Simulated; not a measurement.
{"formula": "C10H20N2O3", "space_group": "P1", "property": "spin–orbit splittings at the band edges", "method": {"name": "r²SCAN with spin–orbit coupling", "program": "dft", "known_error": "In our tests on 11 semiconductors with no atom heavier than tellurium, r²SCAN's split-off energies were typically 5% under the measured ones (in Carrier and Wei, arXiv:cond-mat/0403409), while its gaps are usually too narrow, and its spin splittings have had only one test against measurement (Sakano et al., arXiv:1205.3005)."}, "notes": ["The bands, and so the gap, were made self-consistent with spin–orbit coupling, with no atom moved.", "Coordinates of k are in the reciprocal axes of the conventional cell.", "The remaining notes are on the crystal's structure and ground state.", "In a crystal of molecules, the gap in r²SCAN+rVV10 was typically 35 to 45% narrower than by G₀W₀ in our tests."], "caution": "The crystal's structure or ground state is in some doubt; see the notes after the results.", "structure": {"cell": {"a": 5.031, "b": 9.677, "c": 12.221, "alpha": 77.89, "beta": 83.01, "gamma": 89.89}, "sites": [["C", "1a", 0, 0, 0], ["C", "1a", 0.0669, 0.8418, 0.5535], ["C", "1a", 0.0453, 0.1072, 0.0698], ["C", "1a", 0.1921, 0.0618, 0.4157], ["C", "1a", 0.1979, 0.2955, 0.8978], ["C", "1a", 0.2061, 0.8364, 0.8893], ["C", "1a", 0.369, 0.1183, 0.489], ["C", "1a", 0.3486, 0.9919, 0.3285], ["C", "1a", 0.5209, 0.512, 0.3332], ["C", "1a", 0.5275, 0.678, 0.1418], ["C", "1a", 0.6684, 0.14, 0.7131], ["C", "1a", 0.6921, 0.5901, 0.7846], ["C", "1a", 0.6912, 0.5995, 0.2309], ["C", "1a", 0.7907, 0.5313, 0.5914], ["C", "1a", 0.849, 0.3781, 0.6347], ["C", "1a", 0.8044, 0.4125, 0.1262], ["C", "1a", 0.8677, 0.6235, 0.6717], ["C", "1a", 0.8724, 0.7037, 0.266], ["C", "1a", 1.0233, 0.18, 0.3599], ["C", "1a", 0.9985, 0.2573, 0.0038], ["H", "1a", 0.1477, 0.7297, 0.9371], ["H", "1a", 0.1513, 0.2541, 0.2956], ["H", "1a", 0.0613, 0.8707, 0.8301], ["H", "1a", 0.1683, 0.4027, 0.852], ["H", "1a", 0.1759, 0.2243, 0.8411], ["H", "1a", 0.2049, 0.3886, 0.0866], ["H", "1a", 0.2454, 0.1516, 0.5581], ["H", "1a", 0.2118, 0.9393, 0.2865], ["H", "1a", 0.2481, 0.1026, 0.0936], ["H", "1a", 0.4041, 0.8328, 0.8431], ["H", "1a", 0.4023, 0.2888, 0.9199], ["H", "1a", 0.4006, 0.9597, 0.9816], ["H", "1a", 0.4115, 0.5824, 0.381], ["H", "1a", 0.378, 0.4438, 0.3084], ["H", "1a", 0.513, 0.0414, 0.5214], ["H", "1a", 0.4784, 0.2119, 0.4386], ["H", "1a", 0.4374, 0.7686, 0.171], ["H", "1a", 0.3687, 0.6118, 0.1255], ["H", "1a", 0.4847, 0.915, 0.3677], ["H", "1a", 0.4635, 0.0731, 0.2647], ["H", "1a", 0.4511, 0.3239, 0.6528], ["H", "1a", 0.4723, 0.0878, 0.7264], ["H", "1a", 0.4827, 0.6118, 0.7732], ["H", "1a", 0.5801, 0.5466, 0.579], ["H", "1a", 0.6487, 0.4474, 0.3887], ["H", "1a", 0.6581, 0.7197, 0.0638], ["H", "1a", 0.6677, 0.8041, 0.5965], ["H", "1a", 0.7038, 0.4787, 0.8247], ["H", "1a", 0.7462, 0.1266, 0.7941], ["H", "1a", 0.7538, 0.6536, 0.8416], ["H", "1a", 0.7525, 0.7694, 0.3144], ["H", "1a", 0.8032, 0.0896, 0.6571], ["H", "1a", 0.9136, 0.5662, 0.5101], ["H", "1a", 0.7939, 0.2604, 0.9822], ["H", "1a", 0.8677, 0.1386, 0.3199], ["H", "1a", 0.9283, 0.2364, 0.4222], ["H", "1a", 1.0172, 0.648, 0.3177], ["H", "1a", 0.9816, 0.7717, 0.1916], ["H", "1a", 0.9019, 0.0834, 0.1462], ["H", "1a", 1.0773, 0.6054, 0.6837], ["O", "1a", 0.0815, 0.3395, 0.6447], ["O", "1a", 0.298, 0.802, 0.5567], ["O", "1a", 0.571, 0.3769, 0.1246], ["O", "1a", 0.7737, 0.9778, 0.9761], ["O", "1a", 0.8848, 0.5084, 0.1816], ["O", "1a", 0.9908, 0.9605, 0.4872], ["N", "1a", 0.2173, 0.935, 0.9629], ["N", "1a", 0.6384, 0.2882, 0.6635], ["N", "1a", 0.8502, 0.772, 0.6183], ["N", "1a", 1.0195, 0.3612, 0.0722]], "relaxed_in": "r²SCAN+rVV10", "starting_structure": "a measured one from the Crystallography Open Database"}, "values": {"r²SCAN_gap_without_the_coupling_eV": 5.4, "r²SCAN_gap_with_the_coupling_eV": 5.4, "valence_top_at": "near k = (0.08, 0.08, −0.33)", "conduction_bottom_at": "zone-boundary point k = (0, 0.5, 0.5)", "valence_spin_splitting_meV": 1, "valence_spin_splitting_coefficient_α_eV_Å": "under 0.05", "conduction_spin_splitting_meV": 0, "conduction_spin_splitting_coefficient_α_eV_Å": "under 0.05"}, "ground_state": {"method": "r²SCAN+rVV10", "program": "dft", "energy_above_hull_meV_per_atom": 94, "magnetic_order": "none"}, "notes_on_the_results": {"notes": ["Without the coupling, neither edge is a threefold level that lies clear of the other bands, so no split-off energy is given.", "Spins at the valence edge: the band's two branches lie 1.0 meV apart. The edge lies 0.133 Å⁻¹ from the zone-boundary point k = (0, 0, 0.5), where time reversal makes them meet, and under 1 meV higher than the band there. Near that point they have no splitting that is linear in k, or one with a coefficient under 0.05 eV Å. The fit gives about 0.005, which is too small to be resolved here.", "Spins at the conduction edge: the band's two branches lie within 1 meV of each other. Near the zone-boundary point k = (0, 0.5, 0.5) they have no splitting that is linear in k, or one with a coefficient under 0.05 eV Å.", "The remaining notes are on the crystal's structure and ground state.", "The crystal's relaxation moved far from the starting structure.", "Its volume ends 12% smaller and its cell's c ends 11% shorter than in the measured structure from which it began. The calculation leaves out thermal and zero-point expansion."]}, "run_times": {"this_property": ["r²SCAN single point, 2 runs (70 atoms): 12 s (20 k-points) and 51 s (84 k-points) on 16 vCPUs (AMD EPYC).", "r²SCAN single point with band energies, 2 runs (70 atoms, 20 k-points): 41 s (bands at 59 k-points) and 52 s (bands at 82 k-points) on 16 vCPUs (AMD EPYC).", "r²SCAN+SOC single point with band energies (70 atoms, 20 k-points, with a search for the band edges over many further k-points): 2.2 min on 16 vCPUs (AMD EPYC).", "Together these used 78 vCPU-minutes."]}}